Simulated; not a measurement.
{"formula": "Lu5Ir2", "space_group": "C2/c", "property": "electric field gradients and quadrupole couplings", "method": {"name": "r²SCAN", "program": "dft", "known_error": "These runs use's own PAW data, which differ from the ground state's."}, "notes": ["The gradients are for atoms at rest. Vzz is the tensor's principal value of largest size. A coupling is the size of eQVzz/h, for the isotope's tabulated quadrupole moment Q (Stone, IAEA, INDC(NDS)-0833, 2021). A site's number counts its element's sites in the structure's order.", "Spin–orbit coupling is left out, which can move the gradients at and beside Lu and Ir. In our tests it moved some heavy elements' by next to nothing, and Bi's in Bi₂Se₃ by over half."], "values": {"sites": {"Lu1": {"Vzz_1e21_V_per_m2": -8.45, "asymmetry": 0.48, "isotope": "175Lu", "quadrupole_coupling_size_MHz": 713, "highest_NQR_line_MHz": 149}, "Lu2": {"Vzz_1e21_V_per_m2": -18.9, "asymmetry": 0.58, "isotope": "175Lu", "quadrupole_coupling_size_MHz": 1597, "highest_NQR_line_MHz": 330}, "Lu3": {"Vzz_1e21_V_per_m2": -20.4, "asymmetry": 0.62, "isotope": "175Lu", "quadrupole_coupling_size_MHz": 1720, "highest_NQR_line_MHz": 354}, "Ir": {"Vzz_1e21_V_per_m2": 17.8, "asymmetry": 0.59, "Vzz_axis": "towards a neighbouring Lu", "isotope": "191Ir", "quadrupole_coupling_size_MHz": 352, "highest_NQR_line_MHz": 186}}}, "structure": {"cell": {"a": 15.126, "b": 6.372, "c": 7.064, "beta": 97.03}, "sites": [["Lu", "4e", 0, 0.0706, 0.25], ["Lu", "8f", 0.0908, 0.3773, 0.9201], ["Lu", "8f", 0.2212, 0.0646, 0.3186], ["Ir", "8f", 0.1087, 0.2195, 0.5715]], "relaxed_in": "r²SCAN", "starting_structure": "a measured one from the Crystallography Open Database"}, "ground_state": {"method": "r²SCAN", "program": "dft", "energy_above_hull_meV_per_atom": 0, "magnetic_order": "none"}, "notes_on_the_results": {"notes": ["By Löwdin's projections in the DFT code, Ir's d orbitals hold 8.12 electrons, and dxy + dx²−y² − (dxz + dyz)/2 − dz² is +0.01, with z along the axis of Vzz. These counts move charge from anions to cations, so they compare only between sites with like neighbours, and to about 0.03 electron. A positive imbalance makes Vzz more positive, but uneven p orbitals, which aren't counted, often outweigh it.", "The gradient at Ir is less sure than the known error says.", "At Lu1, Lu2 and Lu3, a coarser mesh of k-points may change the gradient by up to a quarter, or by 0.04 × 10²¹ V/m² where it is small."]}, "run_times": {"this_property": ["r²SCAN single point with electric field gradients (14 atoms, 576 k-points): 2.3 min on 16 vCPUs (Intel Xeon).", "r²SCAN single point with electric field gradients on a coarser k-mesh as a check (14 atoms, 288 k-points): 60 s on 16 vCPUs (Intel Xeon).", "r²SCAN single point (14 atoms, 288 k-points): 62 s on 16 vCPUs (AMD EPYC).", "Together these used 69 vCPU-minutes."]}}